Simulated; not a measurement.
{"formula": "Mg2V(PO4)(P2O7)", "space_group": "P2_1/c", "property": "band gap", "method": {"name": "HSE06, without phonons or spin–orbit coupling", "program": "dft", "known_error": "In our tests on seven magnetic oxides of Ti or V, HSE06's gap was 0.9 to 2.2 eV wider than the measured one."}, "notes": ["Excitations within a partly filled d shell can absorb light far below this gap.", "Coordinates of k are in the reciprocal axes of the conventional cell.", "The remaining notes are on the crystal's structure and ground state.", "r²SCAN+U can choose the wrong magnetic order, or give one to a crystal that really has none."], "caution": "The crystal's structure or ground state is in some doubt; see the notes after the results.", "values": {"band_gap_eV": 3.37, "gap_type": "direct", "valence_top_at": "zone-boundary point k = (0.5, 0, 0)", "conduction_bottom_at": "zone-boundary point k = (0.5, 0, 0)", "least_direct_gap_eV": 3.37, "sizes_of_the_largest_moments_within_atomic_spheres_μB": {"V": 1.53}}, "structure": {"cell": {"a": 6.29, "b": 7.03, "c": 17.918, "beta": 98.47}, "sites": [["Mg", "4e", 0.1012, 0.1026, 0.0758], ["Mg", "4e", 0.1578, 0.0404, 0.7381], ["V", "4e", 0.4342, 0.665, 0.1263], ["P", "4e", 0.091, 0.1864, 0.4079], ["P", "4e", 0.3092, 0.037, 0.2163], ["P", "4e", 0.3278, 0.671, 0.9432], ["O", "4e", 0.0457, 0.1589, 0.9633], ["O", "4e", 0.116, 0.6072, 0.137], ["O", "4e", 0.1504, 0.574, 0.7549], ["O", "4e", 0.1781, 0.6905, 0.3993], ["O", "4e", 0.1918, 0.0177, 0.46], ["O", "4e", 0.2111, 0.2252, 0.1855], ["O", "4e", 0.2456, 0.2514, 0.355], ["O", "4e", 0.349, 0.5643, 0.6425], ["O", "4e", 0.4154, 0.7427, 0.0215], ["O", "4e", 0.4677, 0.5688, 0.2344], ["O", "4e", 0.4927, 0.0984, 0.5976]], "relaxed_in": "r²SCAN+U (U = 1 eV on V)", "starting_structure": "a calculated one from the Materials Project"}, "ground_state": {"method": "r²SCAN+U", "program": "dft", "energy_above_hull_meV_per_atom": 75, "band_gap_eV": 1.74, "magnetic_order": "ferromagnetic", "kind_of_order_is_decided_in_this_method": false}, "notes_on_the_results": {"notes": ["Both edges belong to the majority spin.", "The remaining notes are on the crystal's structure and ground state.", "The magnetic order is undecided, since the lowest states are too close to rank with confidence.", "The gap depends on the order: in r²SCAN+U and on the same k-points, another state, with opposed spins and no net moment, has a gap that is 0.12 eV wider."]}, "run_times": {"this_property": ["HSE06 single point with band energies (68 atoms, 12 k-points, bands at 8 k-points, spin-polarised): 2.2 min on 32 vCPUs (Intel Xeon)."]}}